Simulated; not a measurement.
{"formula": "GeO2", "space_group": "P4_2/mnm", "property": "shifts of the vibrations at Γ with pressure", "method": {"name": "harmonic modes at Γ, from force constants by perturbation theory in r²SCAN, in cells with 2% less and more volume, with the shape and atoms relaxed", "program": "The DFT code, with our own scripts for the modes and their slopes", "known_error": "In our tests on 14 insulators without moments, half of 62 measured slopes, all under 10 cm⁻¹ per GPa, were met within 0.4, and nine in ten within 1.1."}, "notes": ["A Grüneisen parameter is −d ln ν/d ln V, and a slope is that times the frequency over the bulk modulus, both at zero pressure and 0 K.", "In our tests, two codes' Grüneisen parameters differed by up to 0.15 for lines above 170 cm⁻¹, and mostly by up to 0.4 for those from 90 to 150, and none under 90 was compared. For a line near 90 cm⁻¹ that pressure softens fast, they were −5.9 and −4.4.", "Polar modes are taken at their transverse frequencies.", "The remaining notes are on the crystal's structure and ground state.", "The gap in r²SCAN is typically 20 to 30% too narrow, by our tests."], "structure": {"cell": {"a": 4.411, "c": 2.87}, "sites": [["Ge", "2a", 0, 0, 0], ["O", "4f", 0.306, 0.306, 0]], "relaxed_in": "r²SCAN", "starting_structure": "a calculated one from the Materials Project"}, "values": {"highest_mode_slope_cm-1_per_GPa": 5.3, "highest_mode_gruneisen_parameter": 1.52, "least_gruneisen_parameter_of_modes_from_50_cm-1": -2.5, "modes": [{"frequency_cm-1": 167, "symmetry": "B1g", "allowed_in": "Raman", "gruneisen_parameter": -2.5, "slope_cm-1_per_GPa": -1.7, "kinetic_energy_and_motion": "O 100%"}, {"frequency_cm-1": 213, "symmetry": "B1u", "allowed_in": "neither Raman nor infrared", "gruneisen_parameter": 0.69, "slope_cm-1_per_GPa": 0.6, "kinetic_energy_and_motion": "Ge 93%"}, {"frequency_cm-1": 311, "symmetry": "Eu", "allowed_in": "infrared", "gruneisen_parameter": 1.68, "slope_cm-1_per_GPa": 2.1, "kinetic_energy_and_motion": "O 70%, Ge 30%"}, {"frequency_cm-1": 363, "symmetry": "Eu", "allowed_in": "infrared", "gruneisen_parameter": 1.86, "slope_cm-1_per_GPa": 2.8, "kinetic_energy_and_motion": "Ge 88%"}, {"frequency_cm-1": 475, "symmetry": "A2g", "allowed_in": "neither Raman nor infrared", "gruneisen_parameter": 0.97, "slope_cm-1_per_GPa": 1.9, "kinetic_energy_and_motion": "O 100%"}, {"frequency_cm-1": 502, "symmetry": "A2u", "allowed_in": "infrared", "gruneisen_parameter": 1.12, "slope_cm-1_per_GPa": 2.3, "kinetic_energy_and_motion": "O 69%, Ge 31%; stretches Ge–O"}, {"frequency_cm-1": 523, "symmetry": "Eg", "allowed_in": "Raman", "gruneisen_parameter": 1.3, "slope_cm-1_per_GPa": 2.8, "kinetic_energy_and_motion": "O 100%"}, {"frequency_cm-1": 648, "symmetry": "B1u", "allowed_in": "neither Raman nor infrared", "gruneisen_parameter": 1.3, "slope_cm-1_per_GPa": 3.4, "kinetic_energy_and_motion": "O 93%; stretches Ge–O"}, {"frequency_cm-1": 650, "symmetry": "Eu", "allowed_in": "infrared", "gruneisen_parameter": 1.77, "slope_cm-1_per_GPa": 4.7, "kinetic_energy_and_motion": "O 88%; stretches Ge–O"}, {"frequency_cm-1": 691, "symmetry": "A1g", "allowed_in": "Raman", "gruneisen_parameter": 1.43, "slope_cm-1_per_GPa": 4.0, "kinetic_energy_and_motion": "O 100%; stretches Ge–O"}, {"frequency_cm-1": 855, "symmetry": "B2g", "allowed_in": "Raman", "gruneisen_parameter": 1.52, "slope_cm-1_per_GPa": 5.3, "kinetic_energy_and_motion": "O 100%; stretches Ge–O"}], "bulk_modulus_GPa": 245, "percent_change_of_axes_for_1_percent_of_volume": {"a": 0.42, "c": 0.15}}, "measured": ["The measured highest Raman-active phonon that isn't an LO mode is 873 cm⁻¹, by Raman spectroscopy (Micoulaut et al., arXiv:cond-mat/0609730, 2006).", "A measured frequency includes anharmonicity, which a harmonic one leaves out, and a mode that the measurement doesn't see can lie higher.", "Measured: bulk modulus 265 GPa (rutile, single crystal, isothermal, K' assumed 4, diamond anvil cell XRD).", "Measured: bulk modulus 265 GPa (rutile type, K' fixed at 4, high-pressure X-ray diffraction).", "Measured: bulk modulus 258.85 GPa (rutile, 293 K, adiabatic, Hill average of single-crystal constants, ultrasonic pulse)."], "ground_state": {"method": "r²SCAN", "program": "dft", "energy_above_hull_meV_per_atom": 0, "magnetic_order": "none"}, "notes_on_the_results": {"notes": ["A separate calculation of its harmonic spectrum, by frozen waves, found no imaginary mode at its own wavevectors.", "The remaining notes are on the crystal's structure and ground state.", "The crystal's relaxation began in space group Pnnm with 6 atoms in the primitive cell, and ended within 0.03 Å of the higher symmetry of space group P4_2/mnm."]}, "run_times": {"this_property": ["r²SCAN relaxation in a fixed cell, 5 runs (6 atoms, 648 k-points): from 8 s (1 step) to 12 s (3 steps) on 4 vCPUs (AMD EPYC), summing to 49 s.", "r²SCAN DFPT Γ-point phonons with their ground state, 3 runs (6 atoms, 250 k-points): 27 s each on 4 vCPUs (AMD EPYC), summing to 81 s.", "Together these used 8.7 vCPU-minutes."]}}